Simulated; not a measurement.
{"series": "Ions by the loss of O2CH from M(O2CH), in the gas", "what_changes": "the central atom, M", "about": "These values are gathered from the members' own records, and the series may have further members that aren't given here. A pair of members is compared in the methods that have both. The methods disagree on it if two put it in opposite orders, each by more than any stated margin, and it's otherwise too close to tell if one is within that margin. Signs are counted likewise. A percentage is null where the mean size is within the margin. Agreement between methods doesn't show that they're right.", "quantities": [{"quantity": "the threshold at 0 K of dissociative attachment, with the electron on what is lost, in eV", "methods_and_checks": ["A threshold is the least energy that an electron has to bring for the parts at rest, with no barrier or resonance calculated, and a negative one means that the step gives out energy. Single points in PySCF, in a triple-zeta basis with diffuse functions (quadruple zeta for CCSD(T)), on ωB97X-D3(BJ) structures, with a shared spin–orbit shift and, unless the value is vertical, zero-point energy. A member may never have been made. Each ion has the lowest form that any start reached. Other isomers weren't searched for, and may lie lower. Thresholds of attachment aren't checked against measurements."], "members": [{"member": "e⁻ + Li(O2CH) → Li + O2CH⁻", "ωB97M-V": 1.9, "PBE0-D3(BJ)": 1.72, "r²SCAN-D4": 1.76, "B2GP-PLYP-D3(BJ)": 1.82, "CCSD(T)": 1.89}, {"member": "e⁻ + Mg(O2CH) → Mg + O2CH⁻", "ωB97M-V": 0.03, "PBE0-D3(BJ)": 0.29, "r²SCAN-D4": 0.5, "B2GP-PLYP-D3(BJ)": 0.27, "CCSD(T)": 0.27}, {"member": "e⁻ + Ca(O2CH) → Ca + O2CH⁻", "ωB97M-V": 1.11, "PBE0-D3(BJ)": 1.33, "r²SCAN-D4": 1.61, "B2GP-PLYP-D3(BJ)": 1.19, "CCSD(T)": 1.27}, {"member": "e⁻ + Sr(O2CH) → Sr + O2CH⁻", "ωB97M-V": 1.16, "PBE0-D3(BJ)": 1.34, "r²SCAN-D4": 1.59, "B2GP-PLYP-D3(BJ)": 1.25, "CCSD(T)": 1.22}, {"member": "e⁻ + Mo(O2CH) → Mo + O2CH⁻", "ωB97M-V": 0.3, "PBE0-D3(BJ)": 0.17, "r²SCAN-D4": 0.2, "B2GP-PLYP-D3(BJ)": 0.32, "CCSD(T)": 0.23}, {"member": "e⁻ + Mn(O2CH) → Mn + O2CH⁻", "ωB97M-V": 0.13, "PBE0-D3(BJ)": 0.52, "r²SCAN-D4": 0.83, "B2GP-PLYP-D3(BJ)": 0.26, "CCSD(T)": 0.38}, {"member": "e⁻ + Fe(O2CH) → Fe + O2CH⁻", "note": "The quartet of Fe(O2CH) lies too close to its sextet to be sure of its spin.", "ωB97M-V": 0.1, "PBE0-D3(BJ)": 0.42, "r²SCAN-D4": 0.61, "B2GP-PLYP-D3(BJ)": 0.21, "CCSD(T)": 0.36}, {"member": "e⁻ + Ru(O2CH) → Ru + O2CH⁻", "note": "One determinant may give only part of the spin–orbit lowering of the free Ru, so thresholds that produce it may be too high.", "ωB97M-V": 0.52, "PBE0-D3(BJ)": 0.22, "r²SCAN-D4": 0.28, "B2GP-PLYP-D3(BJ)": 0.28, "CCSD(T)": 0.29}, {"member": "e⁻ + Co(O2CH) → Co + O2CH⁻", "note": "In the reference determinant of B2GP-PLYP-D3(BJ), Co(O2CH) is a mixture of spins (⟨S²⟩ is 2.97, against 2.00 for a pure triplet), which makes B2GP-PLYP-D3(BJ) less sure. In B2GP-PLYP-D3(BJ), Co(O2CH) slid away from the electronic state that it started in.", "ωB97M-V": 0.7, "PBE0-D3(BJ)": 0.41, "r²SCAN-D4": 0.47, "B2GP-PLYP-D3(BJ)": -0.09, "CCSD(T)": 0.72}, {"member": "e⁻ + Rh(O2CH) → Rh + O2CH⁻", "note": "The doublet of Rh lies too close to its quartet to be sure of its spin. One determinant may give only part of the spin–orbit lowering of the free Rh, so thresholds that produce it may be too high.", "ωB97M-V": 0.46, "PBE0-D3(BJ)": 0.18, "r²SCAN-D4": 0.29, "B2GP-PLYP-D3(BJ)": 0.2, "CCSD(T)": 0.25}, {"member": "e⁻ + Ir(O2CH) → Ir + O2CH⁻", "note": "The singlet of Ir(O2CH) lies too close to its triplet to be sure of its spin.", "ωB97M-V": -0.18, "PBE0-D3(BJ)": -0.35, "r²SCAN-D4": -0.14, "B2GP-PLYP-D3(BJ)": -0.34, "CCSD(T)": -0.28}, {"member": "e⁻ + Ni(O2CH) → Ni + O2CH⁻", "note": "In r²SCAN-D4, Ni slid away from the electronic state that it started in.", "ωB97M-V": 0.72, "PBE0-D3(BJ)": 0.52, "r²SCAN-D4": 0.62, "B2GP-PLYP-D3(BJ)": 0.61, "CCSD(T)": 0.83}, {"member": "e⁻ + Pd(O2CH) → Pd + O2CH⁻", "ωB97M-V": -0.61, "PBE0-D3(BJ)": -0.43, "r²SCAN-D4": -0.07, "B2GP-PLYP-D3(BJ)": -0.58, "CCSD(T)": -0.4}, {"member": "e⁻ + Pt(O2CH) → Pt + O2CH⁻", "note": "The singlet of Pt lies too close to its triplet to be sure of its spin.", "ωB97M-V": -0.37, "PBE0-D3(BJ)": -0.42, "r²SCAN-D4": -0.2, "B2GP-PLYP-D3(BJ)": -0.47, "CCSD(T)": -0.4}, {"member": "e⁻ + Cu(O2CH) → Cu + O2CH⁻", "ωB97M-V": 0.19, "PBE0-D3(BJ)": -0.01, "r²SCAN-D4": 0.11, "B2GP-PLYP-D3(BJ)": 0.09, "CCSD(T)": 0.28}, {"member": "e⁻ + Ag(O2CH) → Ag + O2CH⁻", "ωB97M-V": -0.21, "PBE0-D3(BJ)": -0.46, "r²SCAN-D4": -0.35, "B2GP-PLYP-D3(BJ)": -0.41, "CCSD(T)": -0.34}, {"member": "e⁻ + Zn(O2CH) → Zn + O2CH⁻", "ωB97M-V": -1.33, "PBE0-D3(BJ)": -1.25, "r²SCAN-D4": -1.1, "B2GP-PLYP-D3(BJ)": -1.31, "CCSD(T)": -1.21}, {"member": "e⁻ + Al(O2CH) → Al + O2CH⁻", "ωB97M-V": 2.02, "PBE0-D3(BJ)": 1.82, "r²SCAN-D4": 1.83, "B2GP-PLYP-D3(BJ)": 1.88, "CCSD(T)": 1.94}, {"member": "e⁻ + Ga(O2CH) → Ga + O2CH⁻", "ωB97M-V": 1.32, "PBE0-D3(BJ)": 1.28, "r²SCAN-D4": 1.33, "B2GP-PLYP-D3(BJ)": 1.34, "CCSD(T)": 1.32}, {"member": "e⁻ + In(O2CH) → In + O2CH⁻", "ωB97M-V": 1.01, "PBE0-D3(BJ)": 0.96, "r²SCAN-D4": 1.04, "B2GP-PLYP-D3(BJ)": 1.05, "CCSD(T)": 1.03}, {"member": "e⁻ + Sn(O2CH) → Sn + O2CH⁻", "note": "One determinant may give only part of the spin–orbit lowering of the free Sn, so thresholds that produce it may be too high.", "ωB97M-V": 0.65, "PBE0-D3(BJ)": 0.65, "r²SCAN-D4": 0.74, "B2GP-PLYP-D3(BJ)": 0.66, "CCSD(T)": 0.64}], "agreement": {"margin": 0.05, "all methods": {"on_each_member's_sign": {"agree": 18, "disagree": 1, "too_close_to_tell": 2}, "on_each_pair's_order": {"agree": 167, "disagree": 31, "too_close_to_tell": 12}}, "PBE0-D3(BJ) against ωB97M-V": {"on_each_member's_sign": {"agree": 19, "disagree": 0, "too_close_to_tell": 2}, "on_each_pair's_order": {"agree": 181, "disagree": 15, "too_close_to_tell": 14}, "mean_difference": -0.0338, "mean_absolute_difference_as_percent_of_the_mean_size": 26.4, "mean_absolute_difference_in_changes_between_members_as_percent_of_their_mean_size": 26.9}, "r²SCAN-D4 against ωB97M-V": {"on_each_member's_sign": {"agree": 20, "disagree": 0, "too_close_to_tell": 1}, "on_each_pair's_order": {"agree": 179, "disagree": 23, "too_close_to_tell": 8}, "mean_difference": 0.111, "mean_absolute_difference_as_percent_of_the_mean_size": 34.0, "mean_absolute_difference_in_changes_between_members_as_percent_of_their_mean_size": 36.7}, "B2GP-PLYP-D3(BJ) against ωB97M-V": {"on_each_member's_sign": {"agree": 19, "disagree": 1, "too_close_to_tell": 1}, "on_each_pair's_order": {"agree": 184, "disagree": 14, "too_close_to_tell": 12}, "mean_difference": -0.0662, "mean_absolute_difference_as_percent_of_the_mean_size": 19.8, "mean_absolute_difference_in_changes_between_members_as_percent_of_their_mean_size": 22.9}, "CCSD(T) against ωB97M-V": {"on_each_member's_sign": {"agree": 20, "disagree": 0, "too_close_to_tell": 1}, "on_each_pair's_order": {"agree": 185, "disagree": 8, "too_close_to_tell": 17}, "mean_difference": 0.0319, "mean_absolute_difference_as_percent_of_the_mean_size": 16.0, "mean_absolute_difference_in_changes_between_members_as_percent_of_their_mean_size": 18.1}}}, {"quantity": "the threshold at 0 K of dissociative ionisation, in eV", "methods_and_checks": ["A threshold is the least energy that an electron has to bring for the parts at rest, with no barrier or resonance calculated, and a negative one means that the step gives out energy. Single points in PySCF, in a triple-zeta basis with diffuse functions (quadruple zeta for CCSD(T)), on ωB97X-D3(BJ) structures, with a shared spin–orbit shift and, unless the value is vertical, zero-point energy. A member may never have been made. Each ion has the lowest form that any start reached. Other isomers weren't searched for, and may lie lower. The check that follows covers only the members that are marked as within it. On 16 measured thresholds of dissociative ionisation (of halomethanes, three hydrides and three carbonyls), ωB97M-V is off by a mean of 0.25 eV (2.1%), which passes the limit of 3% that was set beforehand, as do its trends."], "members": [{"member": "e⁻ + Li(O2CH) → Li⁺ + O2CH + 2 e⁻", "ωB97M-V": 10.75, "PBE0-D3(BJ)": 10.62, "r²SCAN-D4": 10.35, "B2GP-PLYP-D3(BJ)": 10.89, "CCSD(T)": 10.84}, {"member": "e⁻ + Mg(O2CH) → Mg⁺ + O2CH + 2 e⁻", "ωB97M-V": 11.22, "PBE0-D3(BJ)": 11.19, "r²SCAN-D4": 11.08, "B2GP-PLYP-D3(BJ)": 11.42, "CCSD(T)": 11.46}, {"member": "e⁻ + Ca(O2CH) → Ca⁺ + O2CH + 2 e⁻", "ωB97M-V": 10.75, "PBE0-D3(BJ)": 10.68, "r²SCAN-D4": 10.64, "B2GP-PLYP-D3(BJ)": 10.82, "CCSD(T)": 10.96}, {"member": "e⁻ + Sr(O2CH) → Sr⁺ + O2CH + 2 e⁻", "ωB97M-V": 10.42, "PBE0-D3(BJ)": 10.3, "r²SCAN-D4": 10.22, "B2GP-PLYP-D3(BJ)": 10.51, "CCSD(T)": 10.48}, {"member": "e⁻ + Mo(O2CH) → Mo⁺ + O2CH + 2 e⁻", "ωB97M-V": 10.71, "PBE0-D3(BJ)": 10.7, "r²SCAN-D4": 10.88, "B2GP-PLYP-D3(BJ)": 10.9, "CCSD(T)": 10.89}, {"member": "e⁻ + Mn(O2CH) → Mn⁺ + O2CH + 2 e⁻", "ωB97M-V": 11.19, "PBE0-D3(BJ)": 10.98, "r²SCAN-D4": 10.99, "B2GP-PLYP-D3(BJ)": 11.23, "CCSD(T)": 11.35}, {"member": "e⁻ + Fe(O2CH) → Fe⁺ + O2CH + 2 e⁻", "note": "The methods disagree on the spin of Fe⁺: the quartet is lower in ωB97M-V, by up to 0.13 eV. The relaxed Fe⁺ is taken as the sextet in every method. The quartet of Fe(O2CH) lies too close to its sextet to be sure of its spin.", "ωB97M-V": 11.67, "PBE0-D3(BJ)": 11.41, "r²SCAN-D4": 11.56, "B2GP-PLYP-D3(BJ)": 11.62, "CCSD(T)": 11.81}, {"member": "e⁻ + Ru(O2CH) → Ru⁺ + O2CH + 2 e⁻", "note": "One determinant may give only part of the spin–orbit lowering of the free Ru⁺, so thresholds that produce it may be too high.", "ωB97M-V": 10.9, "PBE0-D3(BJ)": 10.87, "r²SCAN-D4": 11.0, "B2GP-PLYP-D3(BJ)": 11.04, "CCSD(T)": 11.08}, {"member": "e⁻ + Co(O2CH) → Co⁺ + O2CH + 2 e⁻", "note": "In the reference determinant of B2GP-PLYP-D3(BJ), Co(O2CH) is a mixture of spins (⟨S²⟩ is 2.97, against 2.00 for a pure triplet), which makes B2GP-PLYP-D3(BJ) less sure. In B2GP-PLYP-D3(BJ), Co(O2CH) slid away from the electronic state that it started in.", "ωB97M-V": 11.44, "PBE0-D3(BJ)": 11.36, "r²SCAN-D4": 11.65, "B2GP-PLYP-D3(BJ)": 10.94, "CCSD(T)": 11.69}, {"member": "e⁻ + Rh(O2CH) → Rh⁺ + O2CH + 2 e⁻", "note": "One determinant may give only part of the spin–orbit lowering of the free Rh⁺, so thresholds that produce it may be too high.", "ωB97M-V": 11.06, "PBE0-D3(BJ)": 11.04, "r²SCAN-D4": 11.2, "B2GP-PLYP-D3(BJ)": 11.21, "CCSD(T)": 11.26}, {"member": "e⁻ + Ir(O2CH) → Ir⁺ + O2CH + 2 e⁻", "note": "The methods disagree on the spin of Ir⁺: the triplet is lower in ωB97M-V, by up to 0.13 eV. The relaxed Ir⁺ is taken as the quintet in every method. The singlet of Ir(O2CH) lies too close to its triplet to be sure of its spin.", "ωB97M-V": 12.18, "PBE0-D3(BJ)": 11.85, "r²SCAN-D4": 11.9, "B2GP-PLYP-D3(BJ)": 12.08, "CCSD(T)": 11.97}, {"member": "e⁻ + Ni(O2CH) → Ni⁺ + O2CH + 2 e⁻", "ωB97M-V": 11.72, "PBE0-D3(BJ)": 11.68, "r²SCAN-D4": 12.1, "B2GP-PLYP-D3(BJ)": 11.87, "CCSD(T)": 12.0}, {"member": "e⁻ + Pd(O2CH) → Pd⁺ + O2CH + 2 e⁻", "ωB97M-V": 11.17, "PBE0-D3(BJ)": 11.19, "r²SCAN-D4": 11.46, "B2GP-PLYP-D3(BJ)": 11.35, "CCSD(T)": 11.4}, {"member": "e⁻ + Pt(O2CH) → Pt⁺ + O2CH + 2 e⁻", "note": "The spin–orbit shift, which is only rough for a transition metal's ions, is 0.31 eV for this value.", "ωB97M-V": 11.79, "PBE0-D3(BJ)": 11.9, "r²SCAN-D4": 12.19, "B2GP-PLYP-D3(BJ)": 12.06, "CCSD(T)": 12.04}, {"member": "e⁻ + Cu(O2CH) → Cu⁺ + O2CH + 2 e⁻", "ωB97M-V": 11.38, "PBE0-D3(BJ)": 11.32, "r²SCAN-D4": 11.59, "B2GP-PLYP-D3(BJ)": 11.53, "CCSD(T)": 11.6}, {"member": "e⁻ + Ag(O2CH) → Ag⁺ + O2CH + 2 e⁻", "ωB97M-V": 10.55, "PBE0-D3(BJ)": 10.51, "r²SCAN-D4": 10.64, "B2GP-PLYP-D3(BJ)": 10.76, "CCSD(T)": 10.79}, {"member": "e⁻ + Zn(O2CH) → Zn⁺ + O2CH + 2 e⁻", "ωB97M-V": 11.59, "PBE0-D3(BJ)": 11.39, "r²SCAN-D4": 11.53, "B2GP-PLYP-D3(BJ)": 11.59, "CCSD(T)": 11.75}, {"member": "e⁻ + Al(O2CH) → Al⁺ + O2CH + 2 e⁻", "ωB97M-V": 11.18, "PBE0-D3(BJ)": 11.24, "r²SCAN-D4": 11.19, "B2GP-PLYP-D3(BJ)": 11.37, "CCSD(T)": 11.48}, {"member": "e⁻ + Ga(O2CH) → Ga⁺ + O2CH + 2 e⁻", "ωB97M-V": 10.73, "PBE0-D3(BJ)": 10.65, "r²SCAN-D4": 10.7, "B2GP-PLYP-D3(BJ)": 10.9, "CCSD(T)": 10.87}, {"member": "e⁻ + In(O2CH) → In⁺ + O2CH + 2 e⁻", "ωB97M-V": 10.27, "PBE0-D3(BJ)": 10.12, "r²SCAN-D4": 10.16, "B2GP-PLYP-D3(BJ)": 10.39, "CCSD(T)": 10.36}, {"member": "e⁻ + Sn(O2CH) → Sn⁺ + O2CH + 2 e⁻", "ωB97M-V": 11.19, "PBE0-D3(BJ)": 11.14, "r²SCAN-D4": 11.2, "B2GP-PLYP-D3(BJ)": 11.34, "CCSD(T)": 11.34}], "agreement": {"margin": 0.05, "all methods": {"on_each_member's_sign": {"agree": 21, "disagree": 0}, "on_each_pair's_order": {"agree": 167, "disagree": 22, "too_close_to_tell": 21}}, "PBE0-D3(BJ) against ωB97M-V": {"on_each_member's_sign": {"agree": 21, "disagree": 0}, "on_each_pair's_order": {"agree": 187, "disagree": 1, "too_close_to_tell": 22}, "mean_difference": -0.0819, "mean_absolute_difference_as_percent_of_the_mean_size": 0.9, "mean_absolute_difference_in_changes_between_members_as_percent_of_their_mean_size": 20.6}, "r²SCAN-D4 against ωB97M-V": {"on_each_member's_sign": {"agree": 21, "disagree": 0}, "on_each_pair's_order": {"agree": 179, "disagree": 8, "too_close_to_tell": 23}, "mean_difference": 0.0176, "mean_absolute_difference_as_percent_of_the_mean_size": 1.6, "mean_absolute_difference_in_changes_between_members_as_percent_of_their_mean_size": 43.8}, "B2GP-PLYP-D3(BJ) against ωB97M-V": {"on_each_member's_sign": {"agree": 21, "disagree": 0}, "on_each_pair's_order": {"agree": 179, "disagree": 8, "too_close_to_tell": 23}, "mean_difference": 0.0933, "mean_absolute_difference_as_percent_of_the_mean_size": 1.4, "mean_absolute_difference_in_changes_between_members_as_percent_of_their_mean_size": 26.2}, "CCSD(T) against ωB97M-V": {"on_each_member's_sign": {"agree": 21, "disagree": 0}, "on_each_pair's_order": {"agree": 189, "disagree": 1, "too_close_to_tell": 20}, "mean_difference": 0.17, "mean_absolute_difference_as_percent_of_the_mean_size": 1.7, "mean_absolute_difference_in_changes_between_members_as_percent_of_their_mean_size": 18.7}}}, {"quantity": "the threshold at 0 K of dissociative attachment, with the electron on what remains, in eV", "methods_and_checks": ["A threshold is the least energy that an electron has to bring for the parts at rest, with no barrier or resonance calculated, and a negative one means that the step gives out energy. Single points in PySCF, in a triple-zeta basis with diffuse functions (quadruple zeta for CCSD(T)), on ωB97X-D3(BJ) structures, with a shared spin–orbit shift and, unless the value is vertical, zero-point energy. A member may never have been made. Each ion has the lowest form that any start reached. Other isomers weren't searched for, and may lie lower. Thresholds of attachment aren't checked against measurements."], "members": [{"member": "e⁻ + Li(O2CH) → Li⁻ + O2CH", "ωB97M-V": 4.92, "PBE0-D3(BJ)": 4.56, "r²SCAN-D4": 4.52, "B2GP-PLYP-D3(BJ)": 5.0, "CCSD(T)": 4.85}, {"member": "e⁻ + Mo(O2CH) → Mo⁻ + O2CH", "ωB97M-V": 3.18, "PBE0-D3(BJ)": 3.16, "r²SCAN-D4": 3.08, "B2GP-PLYP-D3(BJ)": 3.37, "CCSD(T)": 3.1}, {"member": "e⁻ + Fe(O2CH) → Fe⁻ + O2CH", "note": "ωB97M-V is 0.52 eV from CCSD(T) for this value, so the main value is unsure. The quartet of Fe(O2CH) lies too close to its sextet to be sure of its spin.", "ωB97M-V": 3.49, "PBE0-D3(BJ)": 3.52, "r²SCAN-D4": 3.35, "B2GP-PLYP-D3(BJ)": 3.76, "CCSD(T)": 4.01}, {"member": "e⁻ + Ru(O2CH) → Ru⁻ + O2CH", "note": "One determinant may give only part of the spin–orbit lowering of the free Ru⁻, so thresholds that produce it may be too high.", "ωB97M-V": 3.07, "PBE0-D3(BJ)": 2.78, "r²SCAN-D4": 2.65, "B2GP-PLYP-D3(BJ)": 3.03, "CCSD(T)": 2.84}, {"member": "e⁻ + Co(O2CH) → Co⁻ + O2CH", "note": "In the reference determinant of B2GP-PLYP-D3(BJ), Co(O2CH) is a mixture of spins (⟨S²⟩ is 2.97, against 2.00 for a pure triplet), which makes B2GP-PLYP-D3(BJ) less sure. In B2GP-PLYP-D3(BJ), Co(O2CH) slid away from the electronic state that it started in.", "ωB97M-V": 3.19, "PBE0-D3(BJ)": 2.87, "r²SCAN-D4": 2.76, "B2GP-PLYP-D3(BJ)": 2.66, "CCSD(T)": 3.23}, {"member": "e⁻ + Rh(O2CH) → Rh⁻ + O2CH", "note": "One determinant may give only part of the spin–orbit lowering of the free Rh⁻, so thresholds that produce it may be too high.", "ωB97M-V": 2.95, "PBE0-D3(BJ)": 2.6, "r²SCAN-D4": 2.48, "B2GP-PLYP-D3(BJ)": 2.85, "CCSD(T)": 2.69}, {"member": "e⁻ + Ir(O2CH) → Ir⁻ + O2CH", "note": "The singlet of Ir(O2CH) lies too close to its triplet to be sure of its spin.", "ωB97M-V": 1.92, "PBE0-D3(BJ)": 1.58, "r²SCAN-D4": 1.47, "B2GP-PLYP-D3(BJ)": 1.77, "CCSD(T)": 1.64}, {"member": "e⁻ + Ni(O2CH) → Ni⁻ + O2CH", "ωB97M-V": 3.15, "PBE0-D3(BJ)": 2.85, "r²SCAN-D4": 2.84, "B2GP-PLYP-D3(BJ)": 3.23, "CCSD(T)": 3.23}, {"member": "e⁻ + Pd(O2CH) → Pd⁻ + O2CH", "ωB97M-V": 2.69, "PBE0-D3(BJ)": 2.33, "r²SCAN-D4": 2.35, "B2GP-PLYP-D3(BJ)": 2.58, "CCSD(T)": 2.62}, {"member": "e⁻ + Pt(O2CH) → Pt⁻ + O2CH", "ωB97M-V": 1.38, "PBE0-D3(BJ)": 1.02, "r²SCAN-D4": 0.93, "B2GP-PLYP-D3(BJ)": 1.17, "CCSD(T)": 1.05}, {"member": "e⁻ + Cu(O2CH) → Cu⁻ + O2CH", "ωB97M-V": 2.6, "PBE0-D3(BJ)": 2.24, "r²SCAN-D4": 2.08, "B2GP-PLYP-D3(BJ)": 2.64, "CCSD(T)": 2.62}, {"member": "e⁻ + Ag(O2CH) → Ag⁻ + O2CH", "ωB97M-V": 2.2, "PBE0-D3(BJ)": 1.75, "r²SCAN-D4": 1.63, "B2GP-PLYP-D3(BJ)": 2.05, "CCSD(T)": 1.95}, {"member": "e⁻ + Al(O2CH) → Al⁻ + O2CH", "ωB97M-V": 5.2, "PBE0-D3(BJ)": 4.65, "r²SCAN-D4": 4.45, "B2GP-PLYP-D3(BJ)": 5.19, "CCSD(T)": 5.08}, {"member": "e⁻ + Ga(O2CH) → Ga⁻ + O2CH", "note": "One determinant may give only part of the spin–orbit lowering of the free Ga⁻, so thresholds that produce it may be too high.", "ωB97M-V": 4.64, "PBE0-D3(BJ)": 4.28, "r²SCAN-D4": 4.11, "B2GP-PLYP-D3(BJ)": 4.78, "CCSD(T)": 4.64}, {"member": "e⁻ + In(O2CH) → In⁻ + O2CH", "note": "One determinant may give only part of the spin–orbit lowering of the free In⁻, so thresholds that produce it may be too high.", "ωB97M-V": 4.27, "PBE0-D3(BJ)": 3.92, "r²SCAN-D4": 3.79, "B2GP-PLYP-D3(BJ)": 4.43, "CCSD(T)": 4.31}, {"member": "e⁻ + Sn(O2CH) → Sn⁻ + O2CH", "ωB97M-V": 3.04, "PBE0-D3(BJ)": 2.73, "r²SCAN-D4": 2.58, "B2GP-PLYP-D3(BJ)": 3.15, "CCSD(T)": 2.97}], "agreement": {"margin": 0.05, "all methods": {"on_each_member's_sign": {"agree": 16, "disagree": 0}, "on_each_pair's_order": {"agree": 110, "disagree": 8, "too_close_to_tell": 2}}, "PBE0-D3(BJ) against ωB97M-V": {"on_each_member's_sign": {"agree": 16, "disagree": 0}, "on_each_pair's_order": {"agree": 116, "disagree": 0, "too_close_to_tell": 4}, "mean_difference": -0.316, "mean_absolute_difference_as_percent_of_the_mean_size": 9.8, "mean_absolute_difference_in_changes_between_members_as_percent_of_their_mean_size": 11.1}, "r²SCAN-D4 against ωB97M-V": {"on_each_member's_sign": {"agree": 16, "disagree": 0}, "on_each_pair's_order": {"agree": 115, "disagree": 1, "too_close_to_tell": 4}, "mean_difference": -0.426, "mean_absolute_difference_as_percent_of_the_mean_size": 13.1, "mean_absolute_difference_in_changes_between_members_as_percent_of_their_mean_size": 13.9}, "B2GP-PLYP-D3(BJ) against ωB97M-V": {"on_each_member's_sign": {"agree": 16, "disagree": 0}, "on_each_pair's_order": {"agree": 111, "disagree": 4, "too_close_to_tell": 5}, "mean_difference": -0.0144, "mean_absolute_difference_as_percent_of_the_mean_size": 4.6, "mean_absolute_difference_in_changes_between_members_as_percent_of_their_mean_size": 17.9}, "CCSD(T) against ωB97M-V": {"on_each_member's_sign": {"agree": 16, "disagree": 0}, "on_each_pair's_order": {"agree": 115, "disagree": 0, "too_close_to_tell": 5}, "mean_difference": -0.0663, "mean_absolute_difference_as_percent_of_the_mean_size": 4.7, "mean_absolute_difference_in_changes_between_members_as_percent_of_their_mean_size": 17.7}}}]}